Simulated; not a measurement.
{"formula": "FeAl2O4", "space_group": "Fd-3m", "property": "a calculation that gave no result", "of": "relaxed structure and ground state", "method": {"name": "r²SCAN", "program": "ABINIT 10.8.3", "in_general": "The crystal is relaxed with density functional theory in ABINIT, a plane-wave PAW code, using r²SCAN, a meta-GGA functional, with spin. DFT starts from a learned potential's guess (PET-MAD or PET-OMat) where that lies near the starting structure, and from the starting structure too where the guess goes far. A few collinear magnetic orders are tried wherever a moment survives, and the relaxation keeps the starting symmetry unless such an order lowers it. All this is at 0 K, for perfectly ordered crystals, without zero-point energy, spin–orbit coupling, a Hubbard U or long-range dispersion forces. ABINIT's PAW files are the JTH set, which was made with PBE."}, "notes": ["Its times may leave out other runs that it had begun."], "structure": {"relaxed_in": null, "starting_structure": "a calculated one from the Materials Project", "before_relaxation": {"space_group": "Fd-3m", "origin_choice": 2, "cell": {"a": 8.127}, "sites": [["Fe", "8a", 0.125, 0.125, 0.125], ["Al", "16d", 0.5, 0.5, 0.5], ["O", "32e", 0.2652, 0.2652, 0.2652]]}}, "notes_on_the_results": {"notes": ["It was stopped before it finished."]}, "run_times": {"this_calculation": ["ABINIT, r²SCAN single point, 15 runs: from 61 s (14 atoms, 5×5×5 k-mesh, light settings) to 2.1 h (28 atoms, 64 k-points, spin-polarised, light settings) on 16 vCPUs, summing to 3.1 h.", "The learned potential PET-OMat, finite-difference Hessian to precondition DFT's relaxation, 3 runs: from 10 s to 18 s (both of those: 14 atoms) on 4 vCPUs, summing to 39 s.", "ABINIT, r²SCAN relaxation, 2 runs (14 atoms, spin-polarised): 2.5 min (5×5×5 k-mesh, 2 steps) and 42 min (75 k-points, 7 steps) on 16 vCPUs (AMD EPYC).", "ABINIT, r²SCAN single point, unfinished, 3 runs (28 atoms, spin-polarised): from 8.0 h (64 k-points, light settings) to 8.0 h (72 k-points) on 16 vCPUs (AMD EPYC), summing to 24 h.", "ABINIT, r²SCAN single point, with its SCF unconverged, 4 runs (14 atoms, 4×4×4 k-mesh, spin-polarised, light settings): 27 to 58 min each on 16 vCPUs, summing to 2.4 h.", "ABINIT, check of an input that wasn't run, unfinished, 3 runs: 1 to 2 s each on 16 vCPUs, summing to 5 s.", "ABINIT, r²SCAN relaxation, with its SCF unconverged, 2 runs (28 atoms, 36 k-points, spin-polarised): 4.0 to 4.8 h each on 16 vCPUs.", "Together these used 626 vCPU-hours."]}}